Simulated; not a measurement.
{"material": "HfO2 with Sc on 3.12% of the cation sites and Nb on 3.12% of the cation sites, stress-free", "series": ["Fluorite oxides with 1 Sc on cation sites and 1 Nb on cation sites, in a cell of 32 formula units, stress-free: the host changes", "HfO2 with 1 X on cation sites and 1 Nb on cation sites, in a cell of 32 formula units, stress-free: the element X changes", "HfO2 with 1 Sc on cation sites and 1 X on cation sites, in a cell of 32 formula units, stress-free: the element X changes", "HfO2 with n Sc on cation sites and n Nb on cation sites, in a cell of 32 formula units, stress-free: the number n changes"], "method": "Plane-wave PAW DFT in our DFT code, with static nuclei, in a neutral periodic cell of 32 formula units, Hf30ScNbO64. Structures were searched with the learned potential PET-MAD, which also proposed the steps, and relaxed on r²SCAN+rVV10's forces at the k-point (¼, ¼, ¼). Values in r²SCAN, PBEsol and LDA are each relaxed again in that functional, on its own lattice, and HSE06's are single points on the r²SCAN+rVV10 structures. Energies, gaps and charges are taken on four k-points that include Γ, after a search for lower electronic states, which also tries spin in the main method, and in the others if the gap is narrow. A gap is between the last filled and the first empty level there, a defect's included. The smooth cutoff is centred at 570 eV, or 510 eV in HSE06. The cell's edges are free and its angles held, but for the monoclinic phase's own. The polar phase's long axis is a, its polar and spacer layers alternate along b, and its polar axis is c. Space groups are those of the pure oxides. Each phase was tested for a plateau by relaxing its atoms further, towards 0.001 eV/Å, and then its cell if they moved, and any fall of over 0.5 meV per formula unit was kept. The cations are in one fixed quasi-random arrangement. Coordinations are Hoppe's effective ones, with their weighted bond lengths. The search for the tetragonal phase leans against forms in which Hf and Zr lose their eighth bond, and of two searches for a sevenfold phase, one that keeps it whole is preferred to one that half collapses. Two cells' levels are lined up by the mean electrostatic potential at their O atoms. There is no vibrational, surface or interface energy.", "known_errors": ["The checks against measurements give mean differences, for r²SCAN+rVV10 unless another method is named. Our marks were set beforehand. A value's is in brackets, and changes between compositions or stresses have to be within 50% of their size, with 80% going the right way.", "The polar phase's lattice constants, against measured ones of HfO2 with Ce, Y or Zr and of ZrO2: 0.6% off on 16 values (mark 1%). This met our marks.", "The HSE06 gap, against a film of Hf0.5Zr0.5O2: 6% too high on 1 value (mark 10%). This met our marks.", "The tetragonal phase's energy over the monoclinic's at 0 K, against the heats of that change in hot HfO2 and ZrO2: 28% too high on 2 values (mark 30%); the change is 98% off. This missed our marks.", "Whether the dopants with which one lab found a high remanent polarisation (Y, La, Sr, Ba, Nd, Sm and Er) favour polar over monoclinic HfO2, at 6.25%, more than those with a low one (Al, Ga, In, Mg, Co and Ni): 42 of 42 pairs go the right way. This met our marks. The order within either group wasn't tested.", "Which way HfO2's phases move with more Y, Sr, Ba, Mg or Ce, against experiment: 5 of 6 go the right way. This met our marks. The wrong one is Mg's.", "Other dopants weren't checked, nor the effects of vacancies or strain.", "VASP's r²SCAN+rVV10 differs by 6% on 23 energies (of 36 meV per formula unit on average).", "In undoped crystals, on 33 energies (of 47 meV per formula unit on average), the differences from the RPA are 6% for r²SCAN+rVV10, 33% for r²SCAN, 13% for PBEsol, 35% for LDA and 50% for HSE06.", "A doped cell's stress-free phases are searched twice, the second time harder. So a lower form may remain.", "Another quasi-random arrangement of the dopants changed 84 energies between phases by 24% on average, and 28 meV per formula unit at most."], "energy_over_the_polar_phase_meV_per_formula_unit": {"monoclinic (P2₁/c)": {"r²SCAN+rVV10": -44.8, "r²SCAN": -62.0, "PBEsol": -61.3, "LDA": -50.3, "HSE06": -69.6, "methods_agree_on_the_sign": "yes"}, "antipolar orthorhombic (Pbca)": {"r²SCAN+rVV10": -19.3, "r²SCAN": -15.4, "PBEsol": -16.3, "LDA": -18.4, "HSE06": -12.7, "methods_agree_on_the_sign": "yes"}, "tetragonal (P4₂/nmc)": {"r²SCAN+rVV10": 74.8, "r²SCAN": 73.3, "PBEsol": 69.7, "LDA": 64.4, "HSE06": 69.6, "methods_agree_on_the_sign": "yes"}, "non-polar orthorhombic (Pbcn)": {"r²SCAN+rVV10": 60.6, "r²SCAN": 15.6, "PBEsol": 57.5, "LDA": 117.8, "HSE06": -10.0, "methods_agree_on_the_sign": "no"}}, "lowest_of_these": {"r²SCAN+rVV10": "monoclinic", "r²SCAN": "monoclinic", "PBEsol": "monoclinic", "LDA": "monoclinic", "HSE06": "monoclinic"}, "r²SCAN+rVV10_over_the_polar_phase_in_two_other_quasi_random_arrangements_searched_once_meV_per_formula_unit": [{"monoclinic": -44.9, "antipolar": -20.0, "tetragonal": 73.2, "Pbcn": 58.5}, {"monoclinic": -45.6, "antipolar": -18.8, "tetragonal": 74.2, "Pbcn": 59.1}], "changes": {"from": "HfO2, stress-free", "the monoclinic (P2₁/c) phase's energy over the polar phase's, in meV per formula unit": {"r²SCAN+rVV10": -0.6, "r²SCAN": -0.3, "PBEsol": -0.5, "LDA": -0.7, "HSE06": -0.3, "methods_agree_on_the_sign": "too close to tell"}, "the antipolar orthorhombic (Pbca) phase's energy over the polar phase's, in meV per formula unit": {"r²SCAN+rVV10": 0.5, "r²SCAN": 0.6, "PBEsol": 0.4, "LDA": 0.2, "HSE06": 0.7, "methods_agree_on_the_sign": "too close to tell"}, "the tetragonal (P4₂/nmc) phase's energy over the polar phase's, in meV per formula unit": {"r²SCAN+rVV10": -6.5, "r²SCAN": -9.4, "PBEsol": -5.6, "LDA": -3.9, "HSE06": -7.6, "methods_agree_on_the_sign": "yes"}, "the non-polar orthorhombic (Pbcn) phase's energy over the polar phase's, in meV per formula unit": {"r²SCAN+rVV10": -5.3, "r²SCAN": -4.8, "PBEsol": -5.1, "LDA": -5.2, "HSE06": -5.9, "methods_agree_on_the_sign": "yes"}, "the polar phase's gap, in eV": {"r²SCAN+rVV10": -1.46, "r²SCAN": -1.45, "PBEsol": -1.26, "LDA": -1.24, "HSE06": -1.51, "methods_agree_on_the_sign": "yes"}, "the polar phase's last filled and first empty levels, in eV": {"HSE06": [0.05, -1.46]}}, "phases": {"polar orthorhombic (Pca2₁)": {"search": "PET-MAD relaxed 51 starts, of which 51 kept this phase, and r²SCAN+rVV10 refined 2.", "r²SCAN+rVV10": {"a_b_c_A": [5.228, 5.013, 5.04], "volume_per_cation_site_A3": 33.02, "by_element": {"Sc": {"coordination": 6.7, "bond_A": 2.159, "bader_charge_e": 2.14}, "Hf": {"coordination": 6.8, "bond_A": 2.13, "bader_charge_e": 2.73}, "Nb": {"coordination": 6.5, "bond_A": 2.044, "bader_charge_e": 2.88}, "O": {"coordination": 3.4, "bond_A": 2.127, "bader_charge_e": -1.36}}, "mean_anion_shifts_from_fluorite_A": {"tetragonal_along_a": 0.352, "polar_along_c": 0.286, "antipolar_along_c": 0.285}, "rms_shift_from_the_pure_phase_A": 0.04}, "r²SCAN": {"a_b_c_A": [5.244, 5.024, 5.056]}, "PBEsol": {"a_b_c_A": [5.224, 5.012, 5.038]}, "LDA": {"a_b_c_A": [5.178, 4.971, 4.993]}, "gap_eV": {"r²SCAN+rVV10": 3.52, "r²SCAN": 3.53, "PBEsol": 3.12, "LDA": 3.13, "HSE06": 4.63}}, "monoclinic (P2₁/c)": {"search": "PET-MAD relaxed 51 starts, of which 51 kept this phase, and r²SCAN+rVV10 refined 2.", "r²SCAN+rVV10": {"a_b_c_A": [5.256, 5.085, 5.178], "angles_deg": [90.0, 90.0, 99.3], "volume_per_cation_site_A3": 34.15, "by_element": {"Sc": {"coordination": 6.6, "bond_A": 2.149, "bader_charge_e": 2.13}, "Hf": {"coordination": 6.7, "bond_A": 2.125, "bader_charge_e": 2.72}, "Nb": {"coordination": 6.4, "bond_A": 2.041, "bader_charge_e": 2.88}, "O": {"coordination": 3.4, "bond_A": 2.123, "bader_charge_e": -1.35}}}, "r²SCAN": {"a_b_c_A": [5.291, 5.108, 5.176], "angles_deg": [90.0, 90.0, 99.5]}, "PBEsol": {"a_b_c_A": [5.267, 5.092, 5.17], "angles_deg": [90.0, 90.0, 99.6]}, "LDA": {"a_b_c_A": [5.209, 5.043, 5.136], "angles_deg": [90.0, 90.0, 99.6]}, "gap_eV": {"r²SCAN+rVV10": 3.44, "r²SCAN": 3.41, "PBEsol": 3.01, "LDA": 3.05, "HSE06": 4.53}, "last_filled_and_first_empty_levels'_shifts_from_the_polar_phase_eV": {"HSE06": [0.04, -0.06]}}, "antipolar orthorhombic (Pbca)": {"search": "PET-MAD relaxed 51 starts, of which 51 kept this phase, and r²SCAN+rVV10 refined 2.", "r²SCAN+rVV10": {"a_b_c_A": [5.214, 4.986, 5.044], "volume_per_cation_site_A3": 32.78, "by_element": {"Sc": {"coordination": 6.8, "bond_A": 2.165, "bader_charge_e": 2.14}, "Hf": {"coordination": 6.8, "bond_A": 2.133, "bader_charge_e": 2.73}, "Nb": {"coordination": 6.7, "bond_A": 2.05, "bader_charge_e": 2.88}, "O": {"coordination": 3.4, "bond_A": 2.128, "bader_charge_e": -1.36}}}, "r²SCAN": {"a_b_c_A": [5.224, 5.0, 5.059]}, "PBEsol": {"a_b_c_A": [5.213, 4.985, 5.042]}, "LDA": {"a_b_c_A": [5.172, 4.943, 4.997]}, "gap_eV": {"r²SCAN+rVV10": 3.61, "r²SCAN": 3.59, "PBEsol": 3.19, "LDA": 3.23, "HSE06": 4.72}, "last_filled_and_first_empty_levels'_shifts_from_the_polar_phase_eV": {"HSE06": [-0.13, -0.04]}}, "tetragonal (P4₂/nmc)": {"search": "PET-MAD relaxed 51 starts, of which 51 kept this phase, and r²SCAN+rVV10 refined 7.", "r²SCAN+rVV10": {"a_b_c_A": [5.177, 5.045, 5.044], "volume_per_cation_site_A3": 32.93, "by_element": {"Sc": {"coordination": 6.4, "bond_A": 2.162, "bader_charge_e": 2.14}, "Hf": {"coordination": 6.6, "bond_A": 2.137, "bader_charge_e": 2.74}, "Nb": {"coordination": 4.3, "bond_A": 1.925, "bader_charge_e": 2.85}, "O": {"coordination": 3.2, "bond_A": 2.13, "bader_charge_e": -1.36}}, "rms_shift_from_the_pure_phase_A": 0.08, "share_of_Hf_and_Zr_with_eight_bonds_of_those_that_vacancies_allow": 1}, "r²SCAN": {"a_b_c_A": [5.228, 5.085, 5.062]}, "PBEsol": {"a_b_c_A": [5.168, 5.043, 5.042]}, "LDA": {"a_b_c_A": [5.1, 5.001, 5.0]}, "gap_eV": {"r²SCAN+rVV10": 3.83, "r²SCAN": 3.67, "PBEsol": 3.42, "LDA": 3.36, "HSE06": 4.94}, "last_filled_and_first_empty_levels'_shifts_from_the_polar_phase_eV": {"HSE06": [-0.15, 0.15]}}, "non-polar orthorhombic (Pbcn)": {"search": "PET-MAD relaxed 51 starts, of which 51 kept this phase, and r²SCAN+rVV10 refined 2.", "r²SCAN+rVV10": {"a_b_c_A": [5.711, 4.894, 5.199], "volume_per_cation_site_A3": 36.33, "by_element": {"Sc": {"coordination": 5.9, "bond_A": 2.106, "bader_charge_e": 2.15}, "Hf": {"coordination": 5.8, "bond_A": 2.08, "bader_charge_e": 2.74}, "Nb": {"coordination": 5.7, "bond_A": 1.985, "bader_charge_e": 2.91}, "O": {"coordination": 2.9, "bond_A": 2.077, "bader_charge_e": -1.36}}}, "r²SCAN": {"a_b_c_A": [5.736, 4.899, 5.216]}, "PBEsol": {"a_b_c_A": [5.713, 4.898, 5.195]}, "LDA": {"a_b_c_A": [5.644, 4.874, 5.143]}, "gap_eV": {"r²SCAN+rVV10": 4.1, "r²SCAN": 4.09, "PBEsol": 3.68, "LDA": 3.73, "HSE06": 5.2}, "last_filled_and_first_empty_levels'_shifts_from_the_polar_phase_eV": {"HSE06": [-0.37, 0.2]}}}, "r²SCAN+rVV10_structure_of_the_polar_phase": {"cell_A": [[10.455, 0.0, 0.0], [0.0, 10.026, 0.0], [0.0, 0.0, 10.079]], "fractional_positions": {"Sc": "0.0161 0.0079 0.0010", "Hf": "0.0170 0.0090 0.4994; 0.9831 0.2390 0.2484; 0.9847 0.2391 0.7510; 0.0157 0.5090 0.0001; 0.0153 0.5090 0.5006; 0.9831 0.7438 0.2514; 0.9830 0.7435 0.7526; 0.2318 0.0098 0.2482; 0.2322 0.0079 0.7509; 0.2629 0.2385 0.9960; 0.2666 0.2404 0.4999; 0.2335 0.5087 0.7508; 0.2667 0.7441 0.9986; 0.2652 0.7416 0.5008; 0.5157 0.0097 0.0005; 0.5164 0.0075 0.5001; 0.4861 0.2408 0.2519; 0.4837 0.2407 0.7500; 0.5169 0.5083 0.9993; 0.5168 0.5073 0.5009; 0.4835 0.7417 0.2490; 0.4844 0.7409 0.7495; 0.7347 0.0097 0.2486; 0.7345 0.0096 0.7510; 0.7677 0.2397 0.9997; 0.7677 0.2415 0.5008; 0.7336 0.5098 0.2499; 0.7345 0.5086 0.7505; 0.7681 0.7431 0.9994; 0.7657 0.7415 0.5007", "Nb": "0.2330 0.5086 0.2485", "O": "0.1330 0.1501 0.1267; 0.1178 0.1460 0.3751; 0.1328 0.1445 0.6239; 0.1209 0.1483 0.8732; 0.0689 0.4156 0.1876; 0.1874 0.4135 0.4247; 0.0674 0.4095 0.6793; 0.1841 0.4120 0.9329; 0.1389 0.6407 0.1290; 0.1172 0.6435 0.3740; 0.1334 0.6445 0.6255; 0.1168 0.6451 0.8772; 0.0678 0.9096 0.1845; 0.1851 0.9111 0.4312; 0.0660 0.9103 0.6793; 0.1849 0.9099 0.9288; 0.3817 0.1116 0.1251; 0.3673 0.1044 0.3747; 0.3828 0.1053 0.6244; 0.3681 0.1034 0.8747; 0.3121 0.3497 0.1871; 0.4352 0.3377 0.4329; 0.3158 0.3394 0.6811; 0.4323 0.3391 0.9325; 0.3802 0.6014 0.1272; 0.3614 0.6017 0.3714; 0.3832 0.6044 0.6235; 0.3678 0.6054 0.8750; 0.3177 0.8409 0.1792; 0.4346 0.8361 0.4316; 0.3163 0.8384 0.6812; 0.4356 0.8382 0.9322; 0.6322 0.1464 0.1253; 0.6176 0.1453 0.3749; 0.6332 0.1451 0.6250; 0.6161 0.1455 0.8755; 0.5650 0.4107 0.1817; 0.6846 0.4104 0.4310; 0.5661 0.4107 0.6815; 0.6835 0.4104 0.9315; 0.6318 0.6455 0.1250; 0.6147 0.6442 0.3753; 0.6332 0.6444 0.6250; 0.6181 0.6455 0.8748; 0.5648 0.9125 0.1825; 0.6845 0.9113 0.4316; 0.5655 0.9110 0.6812; 0.6833 0.9125 0.9328; 0.8807 0.1054 0.1253; 0.8682 0.1052 0.3746; 0.8834 0.1042 0.6242; 0.8651 0.1089 0.8724; 0.8183 0.3419 0.1807; 0.9359 0.3388 0.4317; 0.8169 0.3396 0.6810; 0.9357 0.3398 0.9326; 0.8848 0.6065 0.1256; 0.8658 0.6047 0.3760; 0.8835 0.6054 0.6258; 0.8675 0.6026 0.8759; 0.8146 0.8383 0.1832; 0.9345 0.8382 0.4323; 0.8148 0.8389 0.6817; 0.9322 0.8382 0.9301"}}, "notes_on_the_results": {"doubts": ["Of the Hf and Zr that could have eight bonds in the tetragonal cell, fewer keep them in r²SCAN (47%) than in r²SCAN+rVV10 (100%). So that cell has distorted there, and part of the difference between the functionals is one of structure."]}, "run_times": ["one phase's search with PET-MAD, and its r²SCAN+rVV10 relaxations in our DFT code, 20 runs (96 atoms): 96 to 615 s each on 8 vCPUs (AMD EPYC).", "tighter r²SCAN+rVV10 relaxations of the phases in our DFT code, 15 runs (96 atoms): 93 to 213 s each on 8 vCPUs (Intel Xeon).", "r²SCAN+rVV10 single points in our DFT code, with a search for lower electronic states and Bader charges (96 atoms): 1,005 s on 16 vCPUs (AMD EPYC).", "the phases, bands and saddle relaxed again in r²SCAN, in our DFT code, with steps from PET-MAD (96 atoms): 2,166 s on 8 vCPUs (AMD EPYC).", "tighter r²SCAN relaxations of the phases in our DFT code (96 atoms): 479 s on 8 vCPUs (AMD EPYC).", "r²SCAN single points in our DFT code, with a search for lower electronic states (96 atoms): 624 s on 16 vCPUs (AMD EPYC).", "the phases, bands and saddle relaxed again in PBEsol, in our DFT code, with steps from PET-MAD (96 atoms): 1,531 s on 8 vCPUs (AMD EPYC).", "tighter PBEsol relaxations of the phases in our DFT code (96 atoms): 408 s on 8 vCPUs (AMD EPYC).", "PBEsol single points in our DFT code, with a search for lower electronic states (96 atoms): 171 s on 16 vCPUs (AMD EPYC).", "the phases, bands and saddle relaxed again in LDA, in our DFT code, with steps from PET-MAD (96 atoms): 1,554 s on 8 vCPUs (AMD EPYC).", "tighter LDA relaxations of the phases in our DFT code (96 atoms): 338 s on 8 vCPUs (AMD EPYC).", "LDA single points in our DFT code, with a search for lower electronic states (96 atoms): 150 s on 16 vCPUs (AMD EPYC).", "HSE06 single points in our DFT code, with a search for lower electronic states (96 atoms): 92 s on one H200.", "r²SCAN+rVV10 single points in our DFT code, with a search for lower electronic states, 3 runs (96 atoms): 101 to 229 s each on 16 vCPUs (AMD EPYC).", "HSE06 single points in our DFT code, with a search for lower electronic states (96 atoms): 95 s on one H100."]}